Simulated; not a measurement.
{"formula": "RbK2TiCl6", "space_group": "P1", "property": "magnetic ground state among collinear orders", "method": {"name": "r²SCAN+U+rVV10 (U = 1.4 eV on Ti)", "program": "dft", "known_error": "On oxides and halides with a U in our tests, it told rightly whether a magnet has a net moment or is an antiferromagnet in 158 of 184, missed measured ordered moments by 0.3 μB on average, and gave an order to 10 of 11 that really have none. Its competing phases and elements may have used any of our builds. Put on one zero, their energies agreed within 0.13 meV per atom in nine of ten, but about one magnetic run in fifty ended in another state."}, "notes": ["The moments are spins alone, and a site's is that within a sphere whose radius is about 0.4 of its atom's shortest bond.", "In our tests on five chlorides and bromides, the gap in r²SCAN with a U was up to 1.5 eV too narrow.", "A U can give moments to a compound with one d electron that really has none, as it does the metal SrVO₃, and VO₂, whose ions really pair.", "With a U, an order of the d orbitals can distort a crystal far more than it really does."], "caution": "Some of these results are doubtful; see the notes after them.", "values": {"magnetic_order": "ferromagnetic", "kind_of_order_is_decided_in_this_method": false, "net_moment_μB_per_formula_unit": 1.0, "magnetisation_T": 0.038, "site_moments_μB": {"Ti": 0.84}}, "structure": {"cell": {"a": 7.517, "b": 7.522, "c": 7.596, "alpha": 119.64, "beta": 90.18, "gamma": 119.6}, "sites": [["Rb", "1a", 0, 0, 0], ["K", "1a", 0.2108, 0.4253, 0.6373], ["K", "1a", 0.7233, 0.4474, 0.1697], ["Ti", "1a", 0.5074, 0.0147, 0.5235], ["Cl", "1a", 0.1859, 0.58, 0.308], ["Cl", "1a", 0.3135, 0.1465, 0.7582], ["Cl", "1a", 0.395, 0.117, 0.3051], ["Cl", "1a", 0.6081, 0.926, 0.7605], ["Cl", "1a", 0.7228, 0.9128, 0.3057], ["Cl", "1a", 0.8316, 0.4443, 0.7607]], "relaxed_in": "r²SCAN+U+rVV10 (U = 1.4 eV on Ti)", "starting_structure": "a calculated one from the Alexandria database"}, "ground_state": {"method": "r²SCAN+U+rVV10", "program": "dft", "energy_above_hull_meV_per_atom": 52}, "notes_on_the_results": {"notes": ["The crystal's structure is within 0.1 Å of space group R3.", "The crystal's relaxation began in space group R3 with 10 atoms in the primitive cell, and didn't keep that symmetry.", "The magnetic order is undecided, since the lowest states are too close to rank with confidence. One of them has opposed spins and no net moment, and the values are for another. The spins lie 7.5 Å or more apart and hardly couple, so they would be paramagnetic at all but the lowest temperatures.", "This is the lowest state found from nine collinear starts. With the full k-points, and relaxed only where that promised a gain, the best other state, in which the share of Ti–Ti pairs that are opposed is half at 7.52 Å and all at 7.60 Å, lies within 0.1 meV per Ti of it.", "The electrons with a U may settle in several states, and this is the lowest that a search found in this cell. The orbitals with a U have less symmetry than the starting structure, and the atoms were free to follow."]}}